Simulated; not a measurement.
{"formula": "CaAu6Bi2", "space_group": "P3m1", "property": "orbital make-up of the electronic states", "method": {"name": "r²SCAN, with Löwdin's projections of the states", "program": "our DFT code", "known_error": "In our tests on 61 crystals, our DFT code and VASP agreed within 0.05 eV on a centre and 1 point on a share nine times in ten, but another choice of orbitals often changes a share by 10 to 60% of itself, and typically moves a centre by 0.1 eV, or by 0.3 for an early metal's d and 0.7 for a metal's p."}, "notes": ["Our DFT code projects the states on free atoms' orbitals, made orthogonal by Löwdin's method, and our own script averages over energy, so counts and shares are approximate.", "A shell's centre is the mean energy of the middle 80% of its filled states, over all its element's atoms, and its marks are the means around their 10% and 90% points. Its count includes its share of the bonds, so a formally empty shell has one too.", "Energies are from the Fermi level, and states are counted down to −12 eV, or −17 for Bi 6s and Bi 6p. A shell may have gaps between its marks, so its centre is a mean and needn't be a level. Weight in a distant band can pull a mark far out, and the centre too.", "Densities of states are of both spins, and are converged to about 5%, except beside narrow peaks and in dips. Those at the Fermi level are averaged over about 0.1 eV, so beside a steep edge they take in its tail.", "The rest of the states lies in shells that aren't named, such as most elements' outer s, or in no orbital, as between the atoms. Most metals' empty p shells aren't projected on, so their neighbours' counts and shares take in part of that weight.", "The empty d shell of Ca is projected on for the shares, and not for the counts.", "The d shell of Ca is wide enough to take in part of the neighbours' states, so its weight at the Fermi level can be too high.", "These states are calculated without spin–orbit coupling, which would split Au 5d and Bi 6p."], "structure": {"cell": {"a": 5.653, "c": 13.922}, "sites": [["Ca", "1a", 0, 0, 0], ["Ca", "1b", "1/3", "2/3", 0.3296], ["Au", "1a", 0, 0, 0.3724], ["Au", "1b", "1/3", "2/3", 0.7087], ["Au", "1c", "2/3", "1/3", 0.0416], ["Au", "3d", 0.1678, 0.8322, 0.5381], ["Au", "3d", 0.5, 0.5, 0.8766], ["Au", "3d", 0.8333, 0.1667, 0.2088], ["Bi", "1a", 0, 0, 0.7428], ["Bi", "1b", "1/3", "2/3", 0.0831], ["Bi", "1c", "2/3", "1/3", 0.4266], ["Bi", "1c", "2/3", "1/3", 0.6692]], "relaxed_in": "r²SCAN", "starting_structure": "a calculated one from the Materials Project"}, "values": {"filled_shells": {"Au 5d": {"electrons_per_atom": 9.8, "centre_eV": -4.33, "lower_mark_eV": -5.9, "upper_mark_eV": -2.6}, "Bi 6s": {"electrons_per_atom": 2.0, "centre_eV": -10.8, "lower_mark_eV": -12.3, "upper_mark_eV": -4.5}, "Bi 6p": {"electrons_per_atom": 3.4, "centre_eV": -2.98, "lower_mark_eV": -6.3, "upper_mark_eV": -0.5}}, "states_at_the_fermi_level_per_eV_per_atom": 0.29, "mean_states_per_eV_per_atom_in_ranges_from_the_fermi_level": {"−1.5 to 0 eV": 0.45, "−0.3 to 0 eV": 0.4, "0 to 0.3 eV": 0.2, "0 to 1.5 eV": 0.27}, "shares_at_the_fermi_level_percent": {"Bi 6p": 40, "Au 5d": 13, "Ca 3d": 7, "Bi 6s": 3, "the rest": 37}, "states_at_the_fermi_level_per_eV_per_atom_of_its_element": {"Ca 3d": 0.19, "Au 5d": 0.058, "Bi 6s": 0.034, "Bi 6p": 0.52}}, "ground_state": {"method": "r²SCAN", "program": "our DFT code", "energy_above_hull_meV_per_atom": 28, "magnetic_order": "none"}, "notes_on_the_results": {"notes": ["Within 1.5 eV of the Fermi level the density of states, per eV and atom and averaged over about 0.1 eV, is highest (0.71) at −0.95 eV. Within 1.5 eV of the Fermi level it is lowest (0.19) at +0.20 eV."]}, "run_times": {"this_property": ["Our DFT code, r²SCAN single point with density of states, 2 runs (18 atoms, 147 k-points, 980-point k-mesh for the density of states): 96 s to 2.6 min each on 16 vCPUs.", "Of these, the runs added for the analysis of the shells (methods run: r²SCAN) used 26 vCPU-minutes.", "Of these, the runs added for the analysis of the Fermi level (methods run: r²SCAN) used 41 vCPU-minutes.", "A calculation may also rest on runs that weren't added for it."]}}